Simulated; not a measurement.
{"material": "amorphous Ti₃₆Hf₃₂Nb₃₂ oxide", "family": "optical oxide films and glasses", "design": {"base": "Ti", "second": "Nb", "second_percent": 32, "third": "Hf", "third_percent": 32, "fourth": null, "fourth_percent": 0}, "nominal_atomic_percent": {"Hf": 10.13, "Nb": 10.13, "O": 68.35, "Ti": 11.39}, "method": "One cell of this glass, which learned potentials quenched from the melt and DFT then relaxed. One cell's values scatter about the glass's. Springs kept the hot anions from pairing. So fast a quench leaves more disorder than a real glass has, and the composition may really crystallise or unmix. VASP then calculated the cells in r²SCAN+rVV10 at one k-point, without spin. A cell counts as relaxed if no force is over 0.15 eV/Å. A learned potential proposes how the ions follow a strain or a field, and directions in which it slides are pinned. That can leave one cell's modulus a fifth too high. The moduli are Voigt's averages, an upper bound. Neighbours are counted within 1.32 times the cation's usual distance to its three nearest anions, and their means are over the cations. The mean bond length averages each kind of bond's median. The formation energy is from the elements' crystals and molecules, whose runs had their own cutoff and k-meshes, with no correction. The electrons' responses are plain r²SCAN's. The spectrum is of independent electrons on a finer mesh, with the empty bands raised by HSE06's shift. Tauc's line is fitted where α is 30,000 to 200,000 per cm, and no gap is given where it ends well below the cells' lowest transitions. The index is at 633 nm, from ε∞ in a finite field, with that spectrum's dispersion.", "check_against_measurements": {"summary": "Against measurements on dense films and bulk glasses of oxides and oxynitrides, this method's mean error, and its root-mean-square error in a change, were: density 1% low and 5% (45 cases); Young's modulus 18% low and 21% (29 cases); index 1% high and 3% (34 cases); dielectric constant κ 3% low and 37% (76 cases); Tauc gap 13% low and 23% (31 cases, and 1 with no value). Over amorphous materials of all sorts, they were 1% high and 2% for 50 bond lengths, and 1% high and 13% for 53 coordination numbers. No formation energy or thermal conductivity was compared.", "properties": {"density": {"bar": "met", "least_change_taken_as_resolved": "12%"}, "Young's modulus": {"bar": "missed, with an error in a change of 21% (23% among films), against a bar of 11% and 64% for predicting no change", "least_change_taken_as_resolved": "26%"}, "refractive index": {"bar": "missed, with an error in a change of 4.1% among films, against a bar of 3.5% and 19% for predicting no change", "least_change_taken_as_resolved": "7%"}, "dielectric constant κ": {"bar": "missed, with an error in a change of 37% (45% among films), against a bar of 15% and 90% for predicting no change", "least_change_taken_as_resolved": "57%"}, "Tauc gap": {"bar": "missed, with an error in a change of 23%, against a bar of 9% and 39% for predicting no change", "least_change_taken_as_resolved": "26%"}, "mean bond length": {"bar": "missed, with an error in a change of 2.7% among films, against a bar of 2% and 22% for predicting no change", "least_change_taken_as_resolved": "4%"}, "mean coordination number": {"bar": "missed, with an error in a change of 13% (15% among films), against a bar of 10% and 69% for predicting no change", "least_change_taken_as_resolved": "17%"}}}, "atoms_in_the_cell": {"Hf": 10, "Nb": 10, "O": 69, "Ti": 12}, "density_g_per_cm3": 5.361, "youngs_modulus_gpa": 90.682, "mean_coordination": 5.719, "mean_bond_length_angstrom": 1.994, "formation_energy_ev_per_atom": -3.251, "static_dielectric_constant": 20.907, "refractive_index": 2.143, "tauc_gap_ev": 4.356, "bulk_modulus_gpa": 70.302, "shear_modulus_gpa": 35.285, "electronic_dielectric_constant": 4.38, "hse06_gap_between_levels_at_gamma_ev": 4.469, "failures": [], "structure_from_the_learned_potential": {"cubic_cell_side_angstrom": 11.113, "positions_angstrom": {"Hf": [[8.59, 1.77, 3.318], [5.482, 7.561, 0.84], [4.775, 1.625, 9.106], [1.256, 2.702, 8.077], [7.612, 3.382, 8.922], [4.27, 1.382, 1.357], [5.528, 9.911, 6.702], [7.096, 9.565, 9.484], [2.436, 6.847, 0.189], [1.991, 6.05, 6.137]], "Nb": [[3.787, 9.749, 9.623], [0.162, 3.913, 4.157], [1.901, 3.226, 0.033], [5.446, 1.583, 4.331], [0.557, 7.3, 3.394], [9.467, 9.148, 7.243], [0.063, 8.816, 9.924], [10.19, 10.439, 1.79], [7.117, 9.442, 3.46], [4.122, 3.763, 6.852]], "O": [[8.545, 9.781, 1.93], [7.44, 7.537, 9.678], [7.662, 3.059, 1.628], [2.349, 2.083, 1.409], [9.383, 9.339, 9.193], [7.121, 5.398, 3.403], [0.22, 3.796, 0.62], [9.899, 10.24, 5.846], [1.375, 10.652, 5.592], [2.279, 8.853, 10.352], [7.511, 7.231, 1.27], [0.296, 9.031, 7.965], [6.924, 2.802, 4.034], [5.586, 5.307, 1.076], [9.351, 1.803, 5.152], [4.035, 5.62, 6.247], [1.481, 4.386, 9.328], [8.325, 1.959, 7.692], [4.366, 6.758, 10.213], [0.382, 6.101, 7.307], [7.556, 9.692, 7.498], [1.499, 1.895, 9.882], [0.085, 10.235, 0.122], [3.846, 0.309, 10.58], [5.661, 3.031, 7.793], [4.199, 2.926, 10.663], [2.103, 4.017, 6.665], [5.514, 0.639, 5.917], [3.805, 9.37, 5.79], [1.212, 6.758, 1.79], [3.668, 7.598, 1.5], [2.913, 4.913, 0.306], [4.951, 8.611, 8.33], [9.922, 3.382, 2.867], [9.283, 1.171, 1.375], [7.191, 0.287, 3.688], [10.509, 3.659, 8.201], [2.786, 7.468, 7.426], [5.46, 9.206, 10.755], [6.176, 6.622, 7.37], [4.888, 2.983, 2.458], [9.916, 7.982, 0.112], [8.306, 7.973, 3.75], [10.27, 4.236, 5.587], [8.104, 4.616, 7.34], [6.548, 2.03, 9.969], [6.52, 4.898, 9.752], [0.883, 2.275, 4.495], [5.551, 10.927, 8.65], [4.403, 2.97, 5.184], [11.092, 8.976, 2.795], [0.001, 1.557, 6.937], [9.098, 5.378, 1.096], [0.718, 6.954, 9.975], [6.189, 0.85, 1.146], [8.973, 7.386, 6.92], [6.445, 9.157, 5.149], [10.408, 0.35, 3.404], [5.781, 8.903, 2.399], [4.344, 0.58, 3.202], [9.298, 5.796, 9.408], [4.099, 4.949, 8.624], [10.181, 6.19, 3.502], [2.877, 10.268, 8.09], [8.862, 2.948, 10.495], [7.999, 10.925, 10.519], [1.453, 5.372, 4.213], [1.43, 7.815, 5.109], [3.282, 2.188, 7.835]], "Ti": [[4.822, 4.815, 10.45], [4.453, 6.716, 7.993], [8.67, 6.784, 10.913], [6.322, 4.08, 2.362], [9.559, 2.765, 6.757], [2.236, 9.265, 6.501], [7.638, 1.333, 0.233], [8.396, 6.457, 2.793], [11.099, 0.601, 5.232], [9.533, 3.626, 0.942], [0.01, 5.392, 8.85], [7.846, 6.287, 7.957]]}}, "structure_relaxed_by_dft": {"cubic_cell_side_angstrom": 11.08, "positions_angstrom": {"Hf": [[8.547, 1.79, 3.331], [5.428, 7.519, 0.886], [4.71, 1.584, 9.081], [1.272, 2.708, 8.033], [7.511, 3.321, 8.886], [4.239, 1.316, 1.385], [5.492, 9.893, 6.685], [7.087, 9.507, 9.435], [2.4, 6.821, 0.174], [1.998, 6.065, 6.118]], "Nb": [[3.805, 9.675, 9.613], [0.155, 3.957, 4.11], [1.911, 3.192, 0.037], [5.424, 1.562, 4.31], [0.571, 7.292, 3.377], [9.441, 9.155, 7.174], [0.053, 8.816, 9.877], [10.163, 10.442, 1.788], [7.086, 9.42, 3.467], [4.118, 3.764, 6.824]], "O": [[8.515, 9.797, 1.96], [7.441, 7.482, 9.575], [7.581, 3.083, 1.602], [2.334, 2.05, 1.426], [9.353, 9.324, 9.125], [7.117, 5.401, 3.401], [0.204, 3.727, 0.609], [9.877, 10.255, 5.794], [1.395, 10.669, 5.584], [2.268, 8.823, 10.323], [7.48, 7.201, 1.234], [0.313, 9.057, 7.919], [6.895, 2.82, 4.028], [5.515, 5.302, 1.122], [9.321, 1.852, 5.148], [4.039, 5.628, 6.222], [1.513, 4.379, 9.315], [8.347, 1.909, 7.714], [4.345, 6.731, 10.195], [0.393, 6.101, 7.294], [7.536, 9.683, 7.449], [1.552, 1.869, 9.827], [0.08, 10.226, 0.103], [3.852, 0.268, 10.579], [5.645, 2.998, 7.789], [4.167, 2.896, 10.636], [2.111, 4.031, 6.639], [5.462, 0.654, 5.922], [3.792, 9.316, 5.754], [1.144, 6.737, 1.742], [3.599, 7.606, 1.503], [2.896, 4.888, 0.343], [4.992, 8.559, 8.299], [9.836, 3.418, 2.867], [9.246, 1.234, 1.371], [7.151, 0.304, 3.73], [10.511, 3.658, 8.187], [2.789, 7.449, 7.448], [5.465, 9.136, 10.726], [6.196, 6.515, 7.367], [4.869, 2.911, 2.467], [9.851, 7.981, 0.068], [8.292, 7.958, 3.71], [10.309, 4.268, 5.585], [8.136, 4.523, 7.303], [6.485, 1.956, 9.951], [6.5, 4.845, 9.798], [0.891, 2.316, 4.429], [5.548, 10.872, 8.644], [4.416, 2.989, 5.164], [11.045, 8.962, 2.773], [0.016, 1.597, 6.886], [9.095, 5.37, 1.073], [0.7, 6.946, 9.938], [6.175, 0.818, 1.2], [8.966, 7.373, 6.852], [6.425, 9.109, 5.15], [10.375, 0.39, 3.387], [5.744, 8.855, 2.421], [4.312, 0.511, 3.224], [9.279, 5.772, 9.344], [4.098, 4.915, 8.61], [10.169, 6.175, 3.505], [2.939, 10.234, 8.063], [8.79, 2.923, 10.452], [7.969, 10.835, 10.542], [1.471, 5.407, 4.185], [1.429, 7.833, 5.112], [3.28, 2.167, 7.755]], "Ti": [[4.79, 4.781, 10.45], [4.46, 6.685, 7.981], [8.626, 6.749, 10.85], [6.279, 4.063, 2.396], [9.494, 2.824, 6.76], [2.217, 9.262, 6.469], [7.596, 1.295, 0.241], [8.389, 6.434, 2.763], [0.015, 0.67, 5.205], [9.485, 3.591, 0.926], [0.03, 5.374, 8.831], [7.891, 6.249, 7.876]]}}, "run_times": ["melt and quench on the learned potential PET-MAD-S 1.6 (with VASP's single points, to correct its pressure), 6 runs (98 to 101 atoms): 7,208 to 10,035 s each on 4 vCPUs (AMD EPYC).", "r²SCAN+rVV10 relaxation in VASP, 6 runs (98 to 101 atoms): 419 to 1,645 s each on 16 vCPUs (AMD EPYC, Intel Xeon).", "r²SCAN response to a field in VASP, 4 runs (98 to 101 atoms): 1,884 to 4,020 s each on 16 vCPUs (AMD EPYC).", "r²SCAN+rVV10 force constants in VASP, 4 runs (98 to 101 atoms): 965 to 1,736 s each on 16 vCPUs (AMD EPYC).", "r²SCAN+rVV10 elastic constants in VASP, 5 runs (98 to 101 atoms): 1,101 to 1,565 s each on 16 vCPUs (AMD EPYC).", "HSE06 levels in VASP, 4 runs (98 to 101 atoms): 274 to 378 s each on 16 vCPUs (AMD EPYC).", "r²SCAN optical spectrum in VASP, 4 runs (98 to 101 atoms): 695 to 952 s each on 16 vCPUs (AMD EPYC, Intel Xeon).", "r²SCAN+rVV10 elastic constants in VASP, with no result: 2,477 s on 16 vCPUs (AMD EPYC)."]}